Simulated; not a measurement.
{"formula": "Ba2Mg15Al2", "space_group": "R-3m", "property": "plasma frequency and Fermi velocity", "method": {"name": "r²SCAN", "program": "The DFT code and BoltzTraP2 26.3.1", "known_error": "In our tests on 28 metals, its plasma frequencies missed the measured ones by 13% in the median and were mostly too high, most of all in the magnets Fe and FeSn, at 1.7 and 2.6 times the measured."}, "notes": ["BoltzTraP2 interpolated the bands from 1008 irreducible k-points. The sums over the Fermi surface are at 300 K, without spin–orbit coupling. The plasma frequency is Drude's, unscreened. All electrons are taken to have one mean free path λ, which isn't calculated. Correlations that make electrons heavier are left out."], "values": {"plasma_frequency_eV": 2.9, "rms_fermi_velocity_1e5_m_per_s": 4.96, "resistivity_times_mean_free_path_1e-16_ohm_m2": 31.6, "lowest_plasma_frequency_eV": 2.69, "highest_plasma_frequency_eV": 3.28, "resistivity_times_mean_free_path_along_best_axis_1e-16_ohm_m2": 25.5, "resistivity_times_mean_free_path_along_worst_axis_1e-16_ohm_m2": 35.9}, "structure": {"cell": {"a": 10.475, "c": 15.34}, "sites": [["Ba", "6c", 0, 0, 0.3322], ["Mg", "9d", 0.5, 0, 0.5], ["Mg", "18f", 0.2886, 0, 0], ["Mg", "18h", 0.1685, 0.8315, 0.4889], ["Al", "6c", 0, 0, 0.0906]], "relaxed_in": "r²SCAN", "starting_structure": "a calculated one from the Alexandria database"}, "ground_state": {"method": "r²SCAN", "program": "dft", "energy_above_hull_meV_per_atom": 27, "magnetic_order": "none"}, "notes_on_the_results": {"notes": ["The plasma frequency is 2.69 eV in the ab plane and 3.28 along c, with a root mean square of 2.90. On their own k-mesh, these sums have 0.34 states per eV and atom at the Fermi level.", "The resistivity times λ is 35.9 × 10⁻¹⁶ Ω m² in the ab plane and 25.5 along c, with a harmonic mean of 31.6."]}, "run_times": {"this_property": ["r²SCAN single point with band energies, 9 runs (19 atoms, 108 k-points): from 9 s (bands at 26 k-points) to 56 s (bands at 1,008 k-points) on 16 vCPUs (AMD EPYC), summing to 4.5 min.", "BoltzTraP2, band interpolation and Boltzmann transport, 5 runs (19 atoms): from 2 s (5 bands, 26 irreducible k-points) to 7 s (8 bands, 1,008 irreducible k-points) on 4 vCPUs (Intel Xeon), summing to 19 s.", "Together these used 73 vCPU-minutes."]}}